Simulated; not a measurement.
{"formula": "Cu2HgSiTe3Se", "space_group": "Cm", "property": "point defect", "of": {"defect": "Te vacancy", "site": ["Te", "2a", 0.6368, 0, 0.2091]}, "method": {"name": "HSE06 supercell at one k-point, with the atoms held where r²SCAN+rVV10 left them after a search in PBEsol, and corrected for its size", "program": "VASP 6.6.1, with our DFT code for the band gap and the permittivities, and pydefect 0.10.1 for the correction", "known_error": "Seven anion vacancies' levels were 0.5 eV from measured ones on average."}, "notes": ["Charges from +2 to −2 were calculated, in a supercell of 48 atoms whose images lie 11.1 Å apart. There, at one mean-value k-point, away from Γ, VASP relaxed 13 defect structures with PBEsol, and then, with r²SCAN+rVV10, the best at each charge that the defect held. A relaxation stops, often at its first step in the second functional, once it is predicted to gain under 4 meV more in the first or 8 meV in the second, and that gain is counted. One that runs out of steps may have up to 50 meV left. The size correction (after Kumagai and Oba) uses a static permittivity of 12.6 to 16.6 by axis, from our DFT code's perturbation theory with r²SCAN. That functional gives this crystal a direct gap of only 0.27 eV, so the permittivity is a rough one, from a coarse k-mesh that avoids the points of high symmetry. Of two sites it is on the one that is lowest at a charge of +2, by 0.35 eV in PBEsol. Its other charges were started only there, and on another site its levels may differ.", "The remaining notes are on the crystal's structure and ground state.", "r²SCAN+rVV10 puts Cu's and Ag's filled d levels too high, so such a compound's gap is typically 0.6 to 1.1 eV too narrow, and can close.", "With spin–orbit coupling a gap in r²SCAN+rVV10 is usually too narrow, so it needn't be nearer the real one than the gap without."], "caution": "Some of these results are doubtful; see the notes after them.", "structure": {"cell": {"a": 8.51, "b": 8.543, "c": 7.121, "beta": 126.05}, "sites": [["Cu", "4b", 0, 0.2365, 0], ["Hg", "2a", 0.5011, 0, 0.4891], ["Si", "2a", 0.0069, 0, 0.4757], ["Te", "2a", 0.6368, 0, 0.2091], ["Te", "4b", 0.1328, 0.2275, 0.7585], ["Se", "2a", 0.0989, 0, 0.2275]], "relaxed_in": "r²SCAN+rVV10", "starting_structure": "a calculated one from the Open Quantum Materials Database"}, "values": {"host_band_gap_eV": 0.7, "stable_charges": [0, -1], "transition_levels": [{"charges": "0/-1", "above_valence_band_eV": 0.58, "below_conduction_band_eV": 0.13}]}, "ground_state": {"method": "r²SCAN+rVV10", "program": "our DFT code", "energy_above_hull_meV_per_atom": 23, "magnetic_order": "none"}, "notes_on_the_results": {"notes": ["VASP then ran HSE06 on four of the defect's structures and on the perfect cell, with the atoms held. Those are the states that were stable in r²SCAN or might become so, and the hybrid hasn't tested any other charge. The valence-band top is the perfect cell's highest level, moved by r²SCAN's step from its k-point to the true top, and the gap of 0.7 eV is HSE06's by our DFT code. Spin–orbit coupling is left out, and may narrow that gap by up to a few tenths of an eV.", "As the Fermi level rises through the gap, the defect's charge goes from 0 to −1. (0/−1) lies 0.58 eV above the valence-band top and 0.13 eV below the conduction-band bottom. No positive state was found to be stable in the gap.", "Counting from the valence-band top, the study from r²SCAN+rVV10's energies, in the same gap, has (0/−1) not settled.", "At a charge of 0, one Hg atom nearby moves 3.0 Å, into the empty site, and then has 1 Si at 2.69 Å and 2 Cu at 2.73 to 2.78 Å. At a charge of −1, with one unpaired electron and 43% of the atoms' spin on one Si, one Hg and one Te, one Hg atom nearby moves 2.9 Å, into the empty site, and then has 2 Cu at 2.73 Å and 1 Si at 2.74 Å.", "At a charge of 0 and −1 it has in effect become Hg on Te's site beside a vacancy of Hg. No barrier to that change was calculated, so a plain vacancy may persist, with other levels. Only the nearest neighbours are listed, so longer bonds may be left out."]}, "run_times": {"this_property": ["Our DFT code, r²SCAN single point, 2 runs (8 atoms): 12 s (48 k-points) and 28 s (200 k-points) on 4 vCPUs (AMD EPYC).", "Our DFT code, r²SCAN single point with band energies (8 atoms, 5×5×5 k-mesh, bands at 172 k-points): 15 s on 16 vCPUs (AMD EPYC).", "Our DFT code, r²SCAN single point with band energies, 3 runs (8 atoms): from 11 s (100 k-points, bands at 4 k-points) to 20 s (5×5×5 k-mesh, bands at 5 k-points) on 4 vCPUs, summing to 51 s.", "Our DFT code, HSE06 single point with band energies, 2 runs (8 atoms, 75 k-points): 2.1 min (bands at 2 k-points) and 2.1 min (bands at 5 k-points) on 16 vCPUs (AMD EPYC).", "Our DFT code, HSE06 single point (8 atoms, 75 k-points): 81 s on 16 vCPUs (AMD EPYC).", "Our DFT code, r²SCAN DFPT permittivity and Born charges with their ground state (8 atoms, 45 k-points): 13 min on 4 vCPUs (Intel Xeon 6975P-C).", "Our DFT code, r²SCAN DFPT Γ-point phonons with their ground state (8 atoms, 45 k-points): 39 min on 4 vCPUs (AMD EPYC 9R45).", "pydefect, finite-size charge corrections, 14 runs: 2 to 3 s each on 4 vCPUs (AMD EPYC), summing to 32 s.", "Its runs, timed or not, include those on the perfect crystal, and the semilocal search for the defect's structures."]}}